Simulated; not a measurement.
{"formula": "InAs", "space_group": "F-43m", "property": "point defect", "of": {"defect": "Ba on In's site"}, "method": {"name": "r²SCAN+rVV10 supercell at one k-point, searched from several starting structures in PBEsol, corrected for its size, and set against HSE06's band edges, with the energies of the states that are stable or nearly so from a larger supercell of 128 atoms", "program": "VASP 6.6.1, with our DFT code for the band edges and the permittivity, and pydefect 0.10.1 for the correction", "known_error": "Twenty-four acceptors' levels were 0.26 eV from measured ones on average, and mostly too deep; formation energies were 0.5 eV off for Schottky and Frenkel pairs, nearly all in halides, and a like calculation of neutral oxygen vacancies was 0.8 eV off; those tests had no larger supercell, with which 21 acceptors' error fell from 0.22 to 0.16 eV. This method failed a later check on impurities in Ge, which was that check's only host with a gap under 1 eV. It missed 7 of 21 measured levels, and we allowed at most a fifth. With each missed one put at a band edge, it was off by 24% of the gap on average, and a guess of mid-gap by 23%. That leaves out 9 more, which it hadn't settled or hadn't been run for."}, "notes": ["Charges from +1 to −1 were calculated, in a supercell of 54 atoms whose images lie 12.9 Å apart. There, at one mean-value k-point, away from Γ, VASP relaxed nine defect structures with PBEsol, and then, with r²SCAN+rVV10, the best at each charge that the defect held. A relaxation stops, often at its first step in the second functional, once it is predicted to gain under 4 meV more in the first or 8 meV in the second, and that gain is counted. One that runs out of steps may have up to 50 meV left. The size correction (after Kumagai and Oba) uses a static permittivity of 14.9, from our DFT code's perturbation theory with r²SCAN. That functional gives this crystal a direct gap of only 0.15 eV, so the permittivity is a rough one, from a coarse k-mesh that avoids the points of high symmetry."], "caution": "Some of these results are doubtful; see the notes after them.", "structure": {"cell": {"a": 6.082}, "sites": [["In", "4a", 0, 0, 0], ["As", "4c", 0.25, 0.25, 0.25]], "relaxed_in": "r²SCAN+rVV10", "starting_structure": "a measured one from the Crystallography Open Database"}, "values": {"host_band_gap_eV": 0.43, "stable_charges": [1, 0], "further_charges_may_be_stable": true, "transition_levels": [{"charges": "+1/0", "above_valence_band_eV": 0.25, "below_conduction_band_eV": 0.18}], "formation_energy_with_fermi_level_at_valence_band_top_eV": {"+1": 2.28, "0": 2.53, "-1": 3.25}, "formation_energy_with_fermi_level_in_mid_gap_eV": 2.5, "growth_for_these_energies": {"favours_the_defect": "most", "chemical_potentials_from_elements_at_0_K_eV": {"Ba": -2.65, "In": -0.54}, "in_equilibrium_with": ["solid BaAs₃ from the Materials Project", "solid Ba₃In₂As₄ (structure by analogy)"]}, "unpaired_electrons": {"+1": 0, "0": 1}}, "ground_state": {"method": "r²SCAN+rVV10", "program": "our DFT code", "energy_above_hull_meV_per_atom": 0, "magnetic_order": "none"}, "notes_on_the_results": {"notes": ["Aligned by the mean electrostatic potential, HSE06's valence-band top lies 0.14 eV below r²SCAN+rVV10's, and its conduction-band bottom 0.16 eV above r²SCAN+rVV10's, whose gap is 0.13 eV with the supercell's settings. Unless it is said below, a deep level stays put while those edges move, so its depth changes by that edge's shift.", "With r²SCAN+rVV10, VASP also relaxed the states that are stable or nearly so in a larger supercell, of 128 atoms whose images lie 17.2 Å apart, and corrected them likewise. That changed their energies by +0.62 eV at +1, +0.19 eV at 0 and +0.03 eV at −1. The results include those changes, while the structures and any other state's energy are the first cell's. Counting from the valence-band top, the first cell alone gave (+1/0) shallow, under 0.01 eV from the conduction-band bottom by a hydrogen-like model. A still larger cell might move (+1/0) and the formation energy by up to as much again, either way.", "No negative state was found to be stable in the gap (though the crossing (0/−1) lies only 0.29 eV inside the conduction band).", "At a charge of 0, with one unpaired electron and 67% of the atoms' spin on three As, it has 4 As at 3.00 to 3.18 Å, where In had 4 As at 2.63 Å, and lies 1.3 Å off the site, and one As atom has moved 1.3 Å away from the defect's site. At a charge of +1, it has 6 As at 3.05 to 3.57 Å and 2 In at 3.68 Å, where In had 4 As at 2.63 Å, and lies 1.4 Å off the site, and one As atom has moved 1.3 Å away from the defect's site, and two As have formed a bond of 2.64 Å.", "At a charge of −1 it or the atoms near it can rearrange, but the best such structure that was found misses being stable by 0.29 eV where it comes nearest: it has 4 As at 3.12 to 3.15 Å and 3 In at 3.75 to 3.80 Å, where In had 4 As at 2.63 Å, and lies 1.2 Å off the site, and 2 As atoms have moved 1.0 to 1.1 Å away from the defect's site.", "The supercell's shape and volume were held, and the strain around this Ba reaches its images, so the formation energies may be too high or too low.", "By a count of its electrons this Ba is a single acceptor, with a closed shell at a charge of −1. That misses being stable by no more than this method can err, so it may well be stable. This Ba has no valence electron left to give once the defect's charge is −1, so at +1 the further holes are on the host's atoms. At a charge of +1 the larger supercell changed the energy by far more than is usual, so the two cells may have relaxed to different structures, and the energies and levels there are less sure. Only the nearest neighbours are listed, so longer bonds may be left out.", "The functionals r²SCAN+rVV10 and HSE06 agree that this defect can turn positive (a donor level), and that it is stable at a charge of +1 and 0. A level counts here however deep it is, and needn't dope the crystal. Further charges may be stable in r²SCAN+rVV10. The one level that can be compared is (+1/0): r²SCAN+rVV10 and HSE06 put it 58% and 77% of the way up their gaps, and differ by 19% of the gap. These results aren't independent: the hybrid starts from r²SCAN+rVV10's structures and spins and tries no other charge, and r²SCAN+rVV10 takes HSE06's band edges. The defect wasn't calculated in DD-RSH-CAM.", "Across a series of dopants on In's site in this crystal, r²SCAN+rVV10 and HSE06 only partly agree on the trend of the levels that both give as values. Among 14 dopants, 27 pairs of those levels have the same charges and lie at least 5% of the gap apart in some functional, and both put 20 of these pairs in the same order. That leaves out any level that one of them doesn't settle, on which they may agree less. On whether a dopant can turn positive, negative, both or neither anywhere in the gap, they agree for 20 of the 21 whose stable charges both give. DD-RSH-CAM has too few of those levels to be compared.", "The remaining notes are on the crystal's structure and ground state.", "In r²SCAN+rVV10, a gap as narrow as this crystal's is often half the real one, or less."]}, "run_times": {"this_property": ["Our DFT code, r²SCAN single point, 2 runs (2 atoms): 2 s (6×6×6 k-mesh) and 6 s (9×9×9 k-mesh) on 4 vCPUs (AMD EPYC 9R45).", "Our DFT code, r²SCAN single point with band energies, 4 runs (2 atoms, 7×7×7 k-mesh): from 3 s (bands at 2 k-points) to 5 s (bands at 4 k-points) on 4 vCPUs, summing to 16 s.", "Our DFT code, HSE06 single point with band energies, 2 runs (2 atoms, 7×7×7 k-mesh): 5 s (bands at 1 k-point) and 17 s (bands at 2 k-points) on 16 vCPUs (AMD EPYC).", "Our DFT code, r²SCAN DFPT permittivity and Born charges with their ground state (2 atoms, 5×5×5 k-mesh): 16 s on 4 vCPUs (Intel Xeon Platinum 8488C).", "Our DFT code, r²SCAN DFPT Γ-point phonons with their ground state (2 atoms, 5×5×5 k-mesh): 31 s on 4 vCPUs (Intel Xeon Platinum 8259CL).", "pydefect, finite-size charge corrections, 14 runs: 2 to 3 s each on 4 vCPUs (Intel Xeon), summing to 29 s.", "Its runs, timed or not, include those on the perfect crystal, and any on an element, but not those behind its hull of competing phases."]}}